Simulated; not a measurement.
{"formula": "AgCuAl2Te4", "space_group": "I-42m", "property": "Seebeck coefficient against doping and temperature", "of": {"carriers": "holes"}, "method": {"name": "Boltzmann equation at a constant relaxation time, on HSE06's bands with spin–orbit coupling, as our own script fitted them to its levels and r²SCAN's", "program": "The DFT code and BoltzTraP2 26.3.1", "known_error": "In our tests on 16 doped crystals with gaps under 1 eV in r²SCAN, it missed 66 measured coefficients by 20 μV/K in the median, and nine in ten by under 70."}, "notes": ["BoltzTraP2 interpolated the bands from 163 k-points that symmetry leaves distinct, and misses further points near the edges by about 1 meV.", "Each mass is that of one parabolic band with as many holes and the same conductivity or Seebeck coefficient.", "The values without an axis are for grains of all orientations side by side.", "While one sign of carrier conducts, the coefficient depends on how the relaxation time changes with energy, and not on its length. The second set of values has scattering in proportion to the density of states, which in doped crystals missed measurements by more, nearly always falling short, and sometimes had the wrong sign.", "Doping only moves the Fermi level in the static crystal's bands, which is crude at 10²¹ per cm³. Phonon drag and polarons are left out, and whether the crystal can be so doped or so heated isn't calculated.", "The remaining notes are on the crystal's structure and ground state.", "r²SCAN+rVV10 puts Cu's and Ag's filled d levels too high, so such a compound's gap is typically 0.6 to 1.1 eV too narrow, and can close.", "With spin–orbit coupling a gap in r²SCAN+rVV10 is usually too narrow, so it needn't be nearer the real one than the gap without."], "values": {"net_doping_per_cm3": [1e+18, 1e+19, 1e+20, 1e+21], "seebeck_coefficient_microvolt_per_K": {"300 K": [375, 202, 105, 38], "600 K": [533, 342, 184, 78], "900 K": [622, 426, 246, 113]}, "seebeck_coefficient_with_scattering_by_density_of_states_microvolt_per_K": {"300 K": [278, 105, 42, 8], "600 K": [407, 218, 89, 17], "900 K": [492, 299, 136, 33]}, "seebeck_coefficient_by_axis_microvolt_per_K": {"a": {"300 K": [368, 195, 105, 39], "600 K": [530, 339, 185, 83], "900 K": [624, 428, 250, 120]}, "c": {"300 K": [395, 219, 106, 35], "600 K": [541, 348, 182, 67], "900 K": [618, 422, 238, 95]}}, "conductivity_over_relaxation_time_1e18_per_ohm_m_s": {"300 K": [0.063, 0.57, 4.5, 40], "600 K": [0.049, 0.48, 4.5, 39], "900 K": [0.045, 0.44, 4.3, 38]}, "conductivity_over_relaxation_time_by_axis_1e18_per_ohm_m_s": {"a": {"300 K": [0.07, 0.61, 4.6, 43], "600 K": [0.052, 0.51, 4.6, 42], "900 K": [0.047, 0.47, 4.5, 41]}, "c": {"300 K": [0.05, 0.47, 4.3, 35], "600 K": [0.044, 0.43, 4.1, 34], "900 K": [0.04, 0.4, 3.9, 31]}}, "undoped_seebeck_coefficient_microvolt_per_K": {"900 K": -377}, "undoped_seebeck_coefficient_with_scattering_by_density_of_states_microvolt_per_K": {"900 K": -603}, "undoped_seebeck_coefficient_by_axis_microvolt_per_K": {"a": {"900 K": -406}, "c": {"900 K": -299}}, "undoped_conductivity_over_relaxation_time_1e18_per_ohm_m_s": {"900 K": 0.0013}, "undoped_conductivity_over_relaxation_time_by_axis_1e18_per_ohm_m_s": {"a": {"900 K": 0.0014}, "c": {"900 K": 0.001}}, "undoped_carriers_of_each_sign_per_cm3": {"900 K": 8400000000000000.0}, "fermi_level_below_the_valence_band_top_eV": {"300 K": [-0.04, 0.03, 0.14, 0.4], "600 K": [-0.17, -0.04, 0.11, 0.38], "900 K": [-0.32, -0.14, 0.06, 0.36]}, "conductivity_mass_in_electron_masses": {"300 K": [0.45, 0.5, 0.63, 0.7], "600 K": [0.57, 0.58, 0.63, 0.72], "900 K": [0.63, 0.63, 0.66, 0.75]}, "seebeck_mass_in_electron_masses": {"300 K": [0.4, 0.45, 0.83, 1.3], "600 K": [0.68, 0.71, 0.9, 1.4], "900 K": [0.91, 0.92, 1.0, 1.4]}, "highest_power_factor_over_relaxation_time_1e10_W_per_m_K2_s": {"300 K": 5.9, "600 K": 24, "900 K": 48}, "doping_at_that_power_factor_per_cm3": {"300 K": 2e+20, "600 K": 1e+21, "900 K": 1e+21}, "seebeck_coefficient_at_that_power_factor_microvolt_per_K": {"300 K": 74, "600 K": 78, "900 K": 113}, "with_a_coefficient_of_at_least_100_microvolt_per_K": {"highest_power_factor_over_relaxation_time_1e10_W_per_m_K2_s": {"300 K": 5.2, "600 K": 21}, "doping_at_that_power_factor_per_cm3": {"300 K": 1e+20, "600 K": 5e+20}, "seebeck_coefficient_at_that_power_factor_microvolt_per_K": {"300 K": 100, "600 K": 100}}, "gap_of_these_bands_eV": 1.3}, "structure": {"cell": {"a": 6.072, "c": 12.382}, "sites": [["Ag", "2a", 0, 0, 0], ["Cu", "2b", 0, 0, 0.5], ["Al", "4d", 0, 0.5, 0.25], ["Te", "8i", 0.2368, 0.2368, 0.3747]], "relaxed_in": "r²SCAN+rVV10", "starting_structure": "a calculated one from the Alexandria database"}, "ground_state": {"method": "r²SCAN+rVV10", "program": "dft", "energy_above_hull_meV_per_atom": 22, "magnetic_order": "none"}, "notes_on_the_results": {"notes": ["The bands are r²SCAN's, corrected by a fit to HSE06's own levels at 39 k-points. Near the edges the fit misses a point that is left out of it by about 2 meV, on average.", "The bands have a gap of 1.30 eV, against a gap of 0.89 eV in r²SCAN with spin–orbit coupling.", "Within 0.3 eV of their top, the valence bands have maxima at Γ (one valley) and at Γ (one valley, 0.15 eV lower).", "The undoped values hang on the gap, and the coefficient above all on the assumption that electrons and holes have the same relaxation time. At 900 K they hold only for a perfect crystal, since a real one's defects can outnumber so few carriers. At 300 and 600 K the gap is too wide for the sums to give them.", "The highest power factor is sought among the dopings of 10¹⁷ to 10²¹ per cm³ that give the coefficient the carriers' own sign, and leave the Fermi level within 0.5 eV of the gap. At 600 and 900 K it is still rising at one of those limits. At 300 and 600 K its coefficient is under 100 μV/K in size, so the carriers' own conduction of heat would leave a poor thermoelectric."]}, "run_times": {"this_property": ["r²SCAN single point, 2 runs (8 atoms): 7 s (36 k-points) and 14 s (200 k-points) on 4 vCPUs (AMD EPYC).", "r²SCAN single point with band energies, 2 runs (8 atoms, 36 k-points): 10 s (bands at 14 k-points) and 15 s (bands at 49 k-points) on 4 vCPUs (AMD EPYC).", "r²SCAN+SOC single point with band energies, 3 runs (8 atoms, 36 k-points): from 15 s (bands at 27 k-points) to 29 s (bands at 91 k-points) on 16 vCPUs (AMD EPYC), summing to 68 s.", "r²SCAN+SOC single point with band energies, 2 runs (8 atoms, 36 k-points): 18 s (bands at 3 k-points) and 20 s (bands at 5 k-points) on 4 vCPUs (AMD EPYC).", "Gaussian-process model of a hybrid's correction to the bands, 3 runs: 1 s each on 4 vCPUs (Intel Xeon), summing to 3 s.", "HSE06+SOC single point with band energies, 2 runs (8 atoms, 16 k-points, light settings): 2.2 min (bands at 15 k-points) and 2.2 min (bands at 19 k-points) on 16 vCPUs (AMD EPYC).", "BoltzTraP2, band interpolation and Boltzmann transport (8 atoms, 16 bands, 163 irreducible k-points): 10 s on 4 vCPUs (Intel Xeon).", "BoltzTraP2, band interpolation and search for valleys (8 atoms, 16 bands, 163 irreducible k-points): 9 s on 4 vCPUs (Intel Xeon).", "Together these used 95 vCPU-minutes."]}}